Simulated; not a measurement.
{"formula": "Y2Cu3In", "space_group": "Fmmm", "property": "orbital make-up of the electronic states", "method": {"name": "r²SCAN, with Löwdin's projections of the states", "program": "our DFT code", "known_error": "In our tests on 61 crystals, our DFT code and VASP agreed within 0.05 eV on a centre and 1 point on a share nine times in ten, but another choice of orbitals often changes a share by 10 to 60% of itself, and typically moves a centre by 0.1 eV, or by 0.3 for an early metal's d and 0.7 for a metal's p."}, "notes": ["Our DFT code projects the states on free atoms' orbitals, made orthogonal by Löwdin's method, and our own script averages over energy, so counts and shares are approximate.", "A shell's centre is the mean energy of the middle 80% of its filled states, over all its element's atoms, and its marks are the means around their 10% and 90% points. Its count includes its share of the bonds, so a formally empty shell has one too.", "Energies are from the Fermi level, and states are counted down to −12 eV, or −17 for Y 4d, In 5s and In 5p. A shell may have gaps between its marks, so its centre is a mean and needn't be a level. Weight in a distant band can pull a mark far out, and the centre too.", "Densities of states are of both spins, and are converged to about 5%, except beside narrow peaks and in dips. Those at the Fermi level are averaged over about 0.1 eV, so beside a steep edge they take in its tail.", "The rest of the states lies in shells that aren't named, such as most elements' outer s, or in no orbital, as between the atoms. Most metals' empty p shells aren't projected on, so their neighbours' counts and shares take in part of that weight.", "The d shell of Y is wide enough to take in part of the neighbours' states, so its weight in the filled states and at the Fermi level can be too high.", "These states are calculated without spin–orbit coupling, which would split In 5p."], "structure": {"cell": {"a": 7.268, "b": 8.804, "c": 15.165}, "sites": [["Y", "8f", 0.25, 0.25, 0.25], ["Y", "8g", 0.2362, 0, 0], ["Cu", "8i", 0, 0, 0.162], ["Cu", "16m", 0, 0.2426, 0.0808], ["In", "8i", 0, 0, 0.3352]], "relaxed_in": "r²SCAN", "starting_structure": "a calculated one from the Alexandria database"}, "values": {"filled_shells": {"Y 4d": {"electrons_per_atom": 2.1, "centre_eV": -2.15, "lower_mark_eV": -5.0, "upper_mark_eV": -0.2}, "Cu 3d": {"electrons_per_atom": 9.7, "centre_eV": -3.02, "lower_mark_eV": -3.7, "upper_mark_eV": -2.3}, "In 5s": {"electrons_per_atom": 1.3, "centre_eV": -6.0, "lower_mark_eV": -7.4, "upper_mark_eV": -2.1}, "In 5p": {"electrons_per_atom": 2.8, "centre_eV": -2.12, "lower_mark_eV": -4.7, "upper_mark_eV": -0.3}}, "states_at_the_fermi_level_per_eV_per_atom": 0.73, "mean_states_per_eV_per_atom_in_ranges_from_the_fermi_level": {"−1.5 to 0 eV": 0.54, "−0.3 to 0 eV": 0.65, "0 to 0.3 eV": 0.78, "0 to 1.5 eV": 0.62}, "shares_at_the_fermi_level_percent": {"Y 4d": 49, "In 5p": 21, "Cu 3d": 9, "In 5s": 1, "the rest": 20}, "states_at_the_fermi_level_per_eV_per_atom_of_its_element": {"Y 4d": 1.07, "Cu 3d": 0.12, "In 5s": 0.031, "In 5p": 0.93}}, "ground_state": {"method": "r²SCAN", "program": "our DFT code", "energy_above_hull_meV_per_atom": 103, "magnetic_order": "none"}, "notes_on_the_results": {"notes": ["Within 1.5 eV of the Fermi level the density of states, per eV and atom and averaged over about 0.1 eV, is highest (0.81) at +0.15 eV. Within 1.5 eV of the Fermi level it is lowest (0.35) at −1.30 eV."]}, "run_times": {"this_property": ["Our DFT code, r²SCAN single point with density of states (12 atoms, 7×7×7 k-mesh, 13×13×13 k-mesh for the density of states): 77 s on 16 vCPUs (Intel Xeon)."]}}